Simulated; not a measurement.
{"material": "amorphous SiO₂/largely crystalline HfO₂ with an oxide layer of 75% Ti and 25% Hg", "family": "dipole layers between amorphous silica and largely crystalline hafnia", "design": {"dopant": "Ti", "codopant": "Hg", "share": 25}, "added_cations_1e14_per_cm2": {"Hg": 1.81, "Ti": 5.44}, "method": "Learned potentials made this structure. NEP89 quenched the two films, and PET-MAD relaxed them, and then, with every mass set to 25 u, melted the middle of the stack at 5000 K, held it at 3200 K for 4.5 ps, cooled it to 1400 K in 9 ps and then to 100 K, and relaxed it. r²SCAN at 500 eV (PAW, Γ point, dipole correction) then relaxed it for up to 12 steps, towards 0.12 eV/Å. Atoms tagged 0 stayed where the potentials put them, and those tagged 2 moved as one body. The undoped stacks' and crystalline oxides' values were calculated beforehand in the DFT code, with the same PAW files. A threshold shift is the vacuum step of a blank, which is the same stack with a layer of HfO₂, less this stack's.", "check_against_measurements": "This method missed its check: for six elements, differences between mean shifts were 0.32 V off, where 0.25 was allowed and predicting no change gives 0.44. That supports a large change's direction, and not its size. The other quantities are unchecked. No measured shift was compared for Hg. Measured with Ti alone, in other stacks: about +0.25 V for 1 nm of its oxide (Maeng et al., Applied Physics Letters 96, 082905, 2010).", "limits": "There is no silicon channel, gate metal or fixed charge, and the layer was put at the interface by hand. The potentials have no explicit long-range electrostatics. PET-MAD's energies favour large dipoles more than r²SCAN's do, so it probably exaggerates differences between layers. The slab's free faces can set its gap. The melt's height is fixed by an assumed volume for each oxide, which the added thickness mostly repeats.", "note": "This is one small glass. Its step scatters from glass to glass by 0.6 to 1.2 V, depending on the layer, so only the mean of many is a prediction. A state's shares are as the DFT code divides it among the atoms, and another division would give other shares.", "zero_of_the_shifts": "The blank only adds HfO₂ to HfO₂, which should shift nothing, yet its vacuum step lies 0.26 ± 0.05 V from that of the stack with no layer, for an unknown cause. So the zero of these shifts is unsure by about that much, and those from the blank were mostly more negative than the measured ones.", "threshold_shift_of_all_cells_V": {"mean": -0.39, "standard_error": 0.068, "cells": 112, "mean_from_the_stack_with_no_layer": -0.12}, "r2SCAN": {"vacuum_step_hafnia_less_silica_eV": -1.143, "slab_gap_eV": 2.498, "highest_filled_state_shares": {"O": 0.93, "Si": 0.0, "Hf": 0.02, "Ti": 0.04, "Hg": 0.01}, "lowest_empty_state_shares": {"O": 0.45, "Si": 0.02, "Hf": 0.02, "Ti": 0.11, "Hg": 0.4}, "threshold_shift_V": -0.686, "largest_force_left_eV_per_angstrom": 1.071, "dopants": {"Hg": {"effective_coordination_number": 3.36, "oxygen_bond_angstrom": 2.241, "share_of_its_oxygens_on_Si": 0.38, "share_of_its_oxygens_on_Hf": 0.5}, "Ti": {"effective_coordination_number": 4.54, "oxygen_bond_angstrom": 1.89, "share_of_its_oxygens_on_Si": 0.1, "share_of_its_oxygens_on_Hf": 0.62}}, "Si_O_Si_bridges": 46, "oxygens_on_one_Si": 4, "O_O_bonds": 0}, "structure_from_the_learned_potentials": {"cell_angstrom": [10.5, 10.5, 29.0], "elements": "O O Si O O Si O O O O Si Si O Si O O Si Si Si O Si O O O Si Si O O O O Si Si O O O O Si O O O O O Si O Si Si O Si O O O O Si O O O O O O O O Si O Si Si Si O O Si O O O O O Hf O O O O O O Hf Hf Hf Hf O Hf Hf O O O O O O O Hf O Hf O O O O O O Hf O Hf Hf O O Hf O Hf O O O O O Hf Hf Hf O O Hf O O O Hf O O O Hf Hf O O Hf O O O O Hf Hf O O O Ti O O O O O Hg Ti O O Ti O Hg O O Ti O Ti Ti O O", "tags": "1001110011011110011100101001010001101000000101000011000101100111111101012112212121111221111122222121122112221122212211111111222211122122121122221111111111111111111111", "positions_angstrom": [[1.518, 5.845, 11.487], [4.109, 6.675, 7.396], [1.584, 4.051, 7.919], [9.028, 9.654, 12.036], [6.588, 6.088, 11.189], [1.505, 4.272, 11.085], [2.352, 7.379, 5.642], [8.678, 5.124, 7.536], [3.485, 2.128, 9.905], [8.758, 3.568, 9.613], [1.629, 8.667, 6.363], [7.898, 5.959, 12.136], [0.386, 8.303, 13.035], [1.596, 8.882, 9.555], [6.649, 0.177, 12.028], [1.655, 8.47, 7.989], [7.398, 9.168, 8.452], [3.992, 8.293, 13.776], [8.049, 0.159, 11.254], [2.769, 3.611, 11.865], [3.836, 0.393, 6.221], [2.869, 3.189, 7.451], [3.306, 7.161, 12.823], [0.127, 3.354, 7.755], [2.875, 6.751, 11.356], [7.943, 5.652, 6.172], [7.91, 9.407, 5.352], [0.17, 8.65, 10.285], [6.96, 10.434, 7.532], [2.65, 8.025, 10.399], [5.672, 6.67, 7.815], [6.789, 10.482, 5.911], [5.194, 10.15, 5.671], [2.094, 10.43, 9.581], [4.478, 9.497, 12.788], [5.534, 3.272, 6.577], [9.95, 8.344, 11.728], [0.074, 8.82, 5.875], [6.182, 8.06, 8.511], [6.534, 6.389, 6.484], [7.602, 4.289, 5.3], [2.514, 9.981, 5.969], [3.943, 3.288, 6.221], [4.669, 10.363, 10.29], [9.007, 8.393, 6.078], [5.053, 0.14, 11.862], [3.984, 0.674, 7.826], [2.973, 6.073, 6.39], [8.116, 2.613, 7.202], [3.692, 1.853, 5.467], [0.947, 0.97, 14.063], [1.727, 4.277, 9.496], [9.042, 3.619, 8.05], [3.614, 4.779, 5.567], [7.008, 1.477, 5.266], [4.032, 5.939, 10.568], [8.846, 6.849, 5.525], [1.534, 2.468, 19.912], [8.327, 4.384, 12.034], [8.65, 8.45, 7.676], [5.913, 5.393, 8.784], [3.553, 0.618, 9.375], [8.645, 1.679, 11.315], [9.08, 3.244, 11.166], [4.035, 2.804, 11.273], [5.478, 5.272, 10.367], [9.052, 6.986, 11.585], [5.31, 3.736, 10.865], [7.038, 2.917, 6.036], [7.82, 9.897, 9.823], [1.665, 5.462, 7.141], [4.488, 1.614, 12.261], [0.509, 5.926, 23.727], [9.015, 4.105, 17.907], [2.602, 4.193, 19.628], [8.15, 7.668, 21.718], [5.429, 0.672, 21.913], [7.595, 2.041, 15.837], [8.194, 2.416, 23.673], [4.034, 9.469, 20.111], [0.504, 2.426, 23.732], [5.151, 9.616, 18.1], [2.73, 7.704, 19.594], [0.096, 5.993, 18.488], [5.144, 5.854, 18.161], [0.502, 9.429, 23.734], [6.902, 4.167, 23.3], [7.959, 7.682, 19.63], [9.256, 9.442, 20.097], [1.086, 4.241, 18.152], [6.362, 0.936, 18.149], [4.201, 7.781, 18.161], [8.15, 4.165, 21.715], [8.194, 9.412, 23.679], [5.429, 4.172, 21.91], [1.652, 7.678, 23.304], [0.179, 0.674, 21.916], [2.578, 0.651, 19.618], [2.9, 7.683, 21.718], [10.328, 2.286, 16.432], [0.369, 9.303, 16.3], [8.15, 0.664, 21.72], [5.429, 7.675, 21.912], [9.26, 2.328, 19.972], [0.972, 9.57, 14.524], [0.177, 7.677, 21.918], [4.314, 2.423, 22.199], [6.9, 7.668, 23.303], [6.721, 9.262, 19.423], [3.785, 4.121, 18.051], [1.65, 0.677, 23.308], [8.199, 5.912, 23.673], [9.565, 2.421, 22.202], [4.851, 2.464, 16.533], [5.753, 2.42, 23.727], [2.945, 9.428, 23.678], [4.043, 5.905, 20.036], [1.003, 0.701, 18.253], [7.746, 4.164, 19.542], [0.077, 9.346, 18.259], [0.079, 2.488, 18.424], [6.454, 6.677, 16.862], [6.772, 6.056, 19.587], [7.785, 0.667, 19.615], [2.9, 4.175, 21.714], [2.95, 5.927, 23.668], [2.947, 2.43, 23.676], [9.567, 5.921, 22.201], [7.472, 4.788, 15.534], [5.078, 4.407, 14.447], [8.601, 10.035, 15.034], [9.563, 9.424, 22.205], [6.898, 0.667, 23.305], [3.814, 0.592, 18.069], [5.756, 5.921, 23.724], [4.317, 5.924, 22.196], [9.298, 5.855, 20.072], [0.179, 4.172, 21.916], [4.063, 2.422, 20.006], [1.293, 7.57, 18.093], [1.654, 4.174, 23.302], [4.312, 9.424, 22.203], [5.752, 9.42, 23.731], [2.9, 0.681, 21.721], [2.829, 8.941, 14.687], [0.705, 2.591, 14.884], [7.479, 6.446, 13.624], [2.269, 3.436, 15.206], [5.242, 7.588, 14.476], [9.816, 3.689, 14.439], [8.862, 0.29, 17.9], [10.447, 6.215, 15.366], [8.6, 3.548, 15.919], [4.302, 5.673, 16.286], [9.233, 7.627, 18.128], [7.638, 0.322, 16.385], [1.513, 5.957, 19.958], [7.913, 8.278, 14.429], [6.251, 4.044, 18.17], [6.763, 2.443, 19.968], [5.193, 2.479, 18.348], [0.169, 3.445, 11.459], [5.92, 5.956, 15.231], [3.978, 3.867, 15.778], [6.22, 9.658, 16.406], [1.522, 9.363, 19.802]]}, "structure_after_r2SCAN": {"cell_angstrom": [10.5, 10.5, 29.0], "elements": "O O Si O O Si O O O O Si Si O Si O O Si Si Si O Si O O O Si Si O O O O Si Si O O O O Si O O O O O Si O Si Si O Si O O O O Si O O O O O O O O Si O Si Si Si O O Si O O O O O Hf O O O O O O Hf Hf Hf Hf O Hf Hf O O O O O O O Hf O Hf O O O O O O Hf O Hf Hf O O Hf O Hf O O O O O Hf Hf Hf O O Hf O O O Hf O O O Hf Hf O O Hf O O O O Hf Hf O O O Ti O O O O O Hg Ti O O Ti O Hg O O Ti O Ti Ti O O", "tags": "1001110011011110011100101001010001101000000101000011000101100111111101012112212121111221111122222121122112221122212211111111222211122122121122221111111111111111111111", "positions_angstrom": [[1.606, 5.782, 11.519], [4.109, 6.675, 7.396], [1.584, 4.051, 7.919], [9.067, 9.558, 12.054], [6.683, 6.004, 11.186], [1.597, 4.218, 11.084], [2.352, 7.379, 5.642], [8.678, 5.124, 7.536], [3.576, 2.101, 9.917], [8.763, 3.549, 9.623], [1.629, 8.667, 6.363], [8.012, 5.89, 12.095], [0.518, 8.182, 12.901], [1.65, 8.865, 9.551], [6.745, 0.138, 12.062], [1.655, 8.47, 7.989], [7.398, 9.168, 8.452], [4.121, 8.184, 13.784], [8.131, 0.112, 11.246], [2.839, 3.544, 11.903], [3.836, 0.393, 6.221], [2.869, 3.189, 7.451], [3.505, 7.051, 12.806], [0.127, 3.354, 7.755], [2.952, 6.696, 11.354], [7.943, 5.652, 6.172], [7.91, 9.407, 5.352], [0.19, 8.661, 10.224], [6.96, 10.434, 7.532], [2.657, 7.979, 10.432], [5.672, 6.67, 7.815], [6.789, 10.482, 5.911], [5.194, 10.15, 5.671], [2.175, 10.397, 9.634], [4.655, 9.426, 12.864], [5.534, 3.272, 6.577], [10.013, 8.282, 11.646], [0.074, 8.82, 5.875], [6.182, 8.06, 8.511], [6.534, 6.389, 6.484], [7.602, 4.289, 5.3], [2.514, 9.981, 5.969], [3.943, 3.288, 6.221], [4.738, 10.327, 10.319], [9.007, 8.393, 6.078], [5.135, 0.091, 11.886], [3.984, 0.674, 7.826], [2.973, 6.073, 6.39], [8.116, 2.613, 7.202], [3.692, 1.853, 5.467], [1.42, 0.726, 14.031], [1.796, 4.257, 9.498], [9.042, 3.619, 8.05], [3.614, 4.779, 5.567], [7.008, 1.477, 5.266], [4.101, 5.905, 10.553], [8.846, 6.849, 5.525], [2.312, 1.996, 19.825], [8.471, 4.322, 12.092], [8.65, 8.45, 7.676], [5.913, 5.393, 8.784], [3.624, 0.591, 9.389], [8.759, 1.615, 11.312], [9.172, 3.191, 11.144], [4.116, 2.757, 11.286], [5.542, 5.225, 10.36], [9.143, 6.916, 11.503], [5.386, 3.702, 10.906], [7.038, 2.917, 6.036], [7.865, 9.869, 9.826], [1.665, 5.462, 7.141], [4.553, 1.558, 12.288], [1.27, 5.517, 23.702], [9.866, 3.885, 17.887], [3.407, 3.744, 19.61], [8.91, 7.258, 21.693], [6.19, 0.263, 21.888], [8.486, 2.014, 15.836], [8.954, 2.006, 23.648], [4.788, 9.062, 20.064], [1.264, 2.017, 23.707], [5.947, 9.208, 17.957], [3.509, 7.307, 19.583], [0.894, 5.524, 18.595], [5.88, 5.516, 18.093], [1.263, 9.02, 23.709], [7.662, 3.758, 23.275], [8.66, 7.308, 19.683], [10.026, 9.079, 20.016], [1.91, 3.833, 18.145], [7.14, 0.566, 18.074], [4.941, 7.408, 18.128], [8.91, 3.756, 21.69], [8.954, 9.003, 23.654], [6.189, 3.763, 21.885], [2.412, 7.268, 23.28], [0.939, 0.265, 21.891], [3.385, 0.193, 19.559], [3.66, 7.274, 21.693], [11.185, 2.154, 16.372], [0.544, 8.439, 16.189], [8.91, 0.255, 21.695], [6.189, 7.266, 21.887], [10.004, 1.96, 19.9], [0.976, 9.329, 14.443], [0.937, 7.268, 21.893], [5.074, 2.014, 22.174], [7.66, 7.258, 23.278], [7.496, 8.905, 19.331], [4.626, 3.715, 18.018], [2.41, 0.268, 23.283], [8.959, 5.502, 23.648], [10.325, 2.012, 22.177], [5.678, 2.059, 16.52], [6.513, 2.011, 23.702], [3.705, 9.019, 23.653], [4.815, 5.497, 19.964], [1.762, 0.217, 18.098], [8.543, 3.836, 19.521], [0.802, 8.906, 18.358], [0.878, 2.045, 18.373], [7.096, 6.467, 16.745], [7.514, 5.706, 19.493], [8.527, 0.33, 19.578], [3.661, 3.766, 21.689], [3.71, 5.518, 23.643], [3.708, 2.021, 23.651], [10.327, 5.512, 22.176], [8.686, 4.998, 15.478], [6.09, 4.149, 14.583], [9.32, 9.915, 14.974], [10.323, 9.015, 22.18], [7.659, 0.258, 23.28], [4.542, 0.062, 17.964], [6.517, 5.512, 23.699], [5.077, 5.515, 22.171], [10.023, 5.412, 20.093], [0.939, 3.763, 21.891], [4.833, 2.004, 19.942], [2.018, 7.156, 18.088], [2.415, 3.765, 23.278], [5.073, 9.015, 22.178], [6.512, 9.011, 23.706], [3.66, 0.272, 21.696], [2.863, 8.776, 14.618], [1.562, 2.364, 14.781], [7.609, 6.453, 13.571], [3.227, 3.038, 15.091], [5.38, 7.505, 14.561], [10.746, 3.584, 14.443], [9.654, 0.076, 17.832], [9.792, 6.772, 15.814], [9.565, 3.443, 15.892], [4.894, 5.369, 16.261], [9.975, 7.162, 18.217], [8.422, 0.244, 16.366], [2.302, 5.527, 20.012], [7.609, 8.574, 14.206], [7.094, 3.738, 18.071], [7.5, 2.103, 19.879], [6.044, 2.187, 18.346], [0.261, 3.369, 11.406], [6.395, 5.871, 15.147], [4.852, 3.496, 15.798], [7.037, 9.439, 16.25], [2.259, 8.956, 19.807]]}, "run_times": ["melt and quench of 2 cells with the learned potential PET-MAD, 64 runs (166 atoms): 3,304 to 5,383 s each on 4 vCPUs (AMD EPYC, Intel Xeon).", "r²SCAN relaxation, 123 runs (166 atoms): 114 to 1,283 s each on 16 vCPUs (AMD EPYC, Intel Xeon).", "HSE06 single point, 4 runs (166 atoms): 434 to 530 s each on 16 vCPUs (AMD EPYC)."]}